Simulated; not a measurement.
{"formula": "SiC", "crystal": "3C-SiC", "space_group": "F-43m", "property": "how much a point defect lowers the lattice thermal conductivity", "of": {"defect": "Al on C's site", "site": "4c (0.25, 0.25, 0.25)", "charge": 1, "unpaired_electrons": 2, "guest's_distance_from_that_site_in_r²SCAN_Å": 0.05, "masses_amu": {"Al": 27.0, "C": 12.0}, "1e20_per_cm3_as_percent_of_the_atoms": 0.1}, "series": ["Defects on C's site in 3C-SiC, at a charge of +1, as scatterers of heat", "Al on C's site in 3C-SiC, at each charge, as a scatterer of heat", "Al on C's site in different crystals, at a charge of +1, as a scatterer of heat"], "method": {"programs": "VASP 6.6.1 for the forces, phono3py 4.13 for three-phonon scattering and the Boltzmann equation, FourPhonon 1.3 for four-phonon scattering, and our own scripts for the sum over the three lowest branches, isotope scattering (by Tamura's formula), relaxations, force constants and T-matrix", "steps": ["The defect's spin and starting structure were taken from a separate search of ours in VASP, among several structures. By that search's energies in r²SCAN, set against HSE06's band edges, this is its stable charge for Fermi levels from 1.02 to 1.49 eV above the valence-band top, in a gap of 2.23 eV.", "It was relaxed in r²SCAN in supercells of 64 and 216 sites, and from r²SCAN's structure in HSE06 and in PBEsol in 64, each at that method's own lattice constants, in a uniform background charge, with its spin held. Since one k-point can distort a defect in the small supercell, r²SCAN relaxed it there with 4 symmetric ones, and the force that one alone then leaves was taken out of the other two methods' relaxations. Its distances and stretching constants are given for the large supercell in r²SCAN, and for the small one in the other two. ", "In each of those, force constants were calculated for the guest and its first neighbours, and for any far-moved or spin-bearing atoms and their neighbours, by moves of ±0.02 Å, with symmetry used for equivalent atoms. HSE06 and PBEsol take the change from the small supercell to the large one from r²SCAN. Further out, to about 8 Å, the change in the force constants comes from the defect's strain and the pure crystal's third-order constants.", "Each phonon's rate of scattering is the T-matrix's, which holds to all orders for one defect in an endless crystal (after Mingo and others, 2010). It's averaged over the defect's orientations, multiplied by the concentration, and added to the phonon's other rates. A rate that is given for a frequency is a weighted mean over the phonons within about 12% of it, each scaled to it as the fourth power (or within about 20% and as the square, for the pure crystal's). So near a sharp resonance it can be far from the rate at that very frequency. Mass and bonds interfere, so their separate parts don't add up to the whole. A resonance here is a frequency at which one scattering channel's phase shift rises through an odd multiple of π/2, where that channel scatters as strongly as it can. It may be sharp or very broad, and is counted only if the shift goes on by at least 0.1π before it falls back. The shifts are found with the crystal's spectrum smoothed over about 0.2% of its highest frequency, so a resonance that needs a sharper feature of that spectrum, such as a flat band's edge, isn't counted. In 200 tests on coarser grids of frequencies and wavevectors, 96% gave the same result within 3%. In the others the lowest resonance moved by up to 60%, or was found on only one grid.", "The pure crystal was relaxed in each method, at 0 K and with no thermal expansion. HSE06's was relaxed in r²SCAN with the hybrid's change in the forces and stress added, as found in a supercell of 64 atoms.", "Its harmonic force constants come from moving each atom by ±0.02 Å, in r²SCAN in a supercell of 216 atoms. HSE06's and PBEsol's are those, plus the method's own difference from r²SCAN in 64 atoms. Each supercell has one k-point, away from Γ, and a cutoff of 420 eV. The dipoles' long-range part has VASP's Born charges in PBEsol, and the electronic permittivity in r²SCAN from our DFT code. It's multiplied by 1.02 in HSE06 and 0.92 in PBEsol, as fitted to their distant force constants.", "Its third- and fourth-order constants were fitted to the forces in small, randomly shaken supercells, in r²SCAN and in PBEsol. HSE06 has no fit of its own. It takes r²SCAN's, with the third order multiplied by 1.02, the ratio of the two methods' cubic forces in one shaken supercell.", "The conductivity is the lattice's alone, with three-phonon, four-phonon and natural isotope scattering, and is a mean over directions unless one is named. Relaxation times were summed over a mesh of 29,791 wavevectors, except in the three lowest branches, which our own script summed over 6,000 distinct ones that crowd towards Γ. There the three- and four-phonon rates are interpolated, with the three-phonon ones near Γ calculated on meshes two and four times as fine. For longer waves than were calculated, both are taken to fall as the square of the frequency. What the full solution of the Boltzmann equation adds to the relaxation times' result was taken from a mesh of 9,261 wavevectors, and the tunnelling between branches was added."], "known_error": "This method missed our pass mark against measurements at 300 K. For 11 impurities that give few free carriers, r²SCAN's added thermal resistivity is typically off by a factor of 1.6, either way, where the mark was 1.5. The worst three are off by 2.5 to 3, and the conductivity itself typically by 22%. Of 21 pairs of their samples that differ clearly, 15 are in the right order. A twelfth impurity gave no result. It's much worse for dopants that give free carriers. For five in Si, 3C-SiC and GaN, the measured added resistivity is typically four times r²SCAN's, and can be far more, probably because the carriers' own scattering is left out. So these values aren't those of a crystal with that many free carriers. The change in the force constants is cut off beyond the nearest atoms, in every method alike. Against r²SCAN's own forces for a frozen sound wave, on ten dopants, that put the bonds' part of the scattering off by about 10% in the middle of the acoustic band, and by a typical factor of 1.5 (2.7 at worst) at the lowest frequencies tested, either way. Against published calculations of 12 defects, r²SCAN's added resistivity is within 40% for nine. For three shallow dopants it's about two to four times smaller than theirs, which we haven't explained."}, "results": {"r²SCAN": {"mean_conductivity_at_300_K_without_free_carriers_W_per_m_K": {"pure": 477, "1e17 per cm³": 473, "1e18 per cm³": 443, "1e19 per cm³": 331, "1e20 per cm³": 164, "1e21 per cm³": 52.3}, "defects_per_cm3_that_lower_it_by": {"a tenth": 1.6e+18, "half": 3.5e+19}, "with_1e20_defects_per_cm3": {"fall_at_300_K_percent": 66, "added_thermal_resistivity_at_300_K_m_K_per_kW": 4.0, "conductivity_at_300_K_with_part_of_the_scattering_W_per_m_K": {"the change of mass alone": 405, "the change of the bonds alone": 169}, "other_conductivities_W_per_m_K": {"at 200 K": {"pure": 921, "with_defects": 231}, "at 400 K": {"pure": 317, "with_defects": 131}, "at 600 K": {"pure": 190, "with_defects": 95.5}, "with boundaries that limit free paths to 20 nm, at 300 K": {"pure": 37.9, "with_defects": 25.8}, "with boundaries that limit free paths to 100 nm, at 300 K": {"pure": 115, "with_defects": 50.2}, "with boundaries that limit free paths to 1000 nm, at 300 K": {"pure": 282, "with_defects": 80.3}}, "below_which_half_of_the_heat_is_carried_by_relaxation_times_at_300_K": {"frequency_THz": {"pure": 5.7}, "free_path_nm": {"pure": 470}}, "mean_scattering_rates_of_phonons_at_300_K_per_ns": {"2 THz": {"by_the_defects": 0.95, "by_their_mass_alone": 0.019, "by_their_bonds_alone": 0.9, "in_the_pure_crystal": 1.9}, "3 THz": {"by_the_defects": 6.7, "by_their_mass_alone": 0.1, "by_their_bonds_alone": 6.1, "in_the_pure_crystal": 9.2}, "4 THz": {"by_the_defects": 45, "by_their_mass_alone": 0.38, "by_their_bonds_alone": 32, "in_the_pure_crystal": 8.1}, "6 THz": {"by_the_defects": 390, "by_their_mass_alone": 2.7, "by_their_bonds_alone": 450, "in_the_pure_crystal": 25}, "8 THz": {"by_the_defects": 230, "by_their_mass_alone": 15, "by_their_bonds_alone": 240, "in_the_pure_crystal": 28}, "12 THz": {"by_the_defects": 140, "by_their_mass_alone": 11, "by_their_bonds_alone": 140, "in_the_pure_crystal": 100}}}, "lowest_resonance": {"frequency_THz": 4.9}, "the_guest's_neighbours": [{"to": "1 Si", "distance_Å": 2.19, "stretching_constant_eV_per_Å2": 17.3}, {"to": "3 Si", "distance_Å": 2.26, "stretching_constant_eV_per_Å2": 10.8}], "C's_neighbours_in_the_pure_crystal": [{"to": "4 Si", "distance_Å": 1.89, "stretching_constant_eV_per_Å2": 10.0}], "principal_stiffnesses_against_moving_that_atom_alone_eV_per_Å2": {"Al": [14.6, 14.6, 23.6], "C in the pure crystal": [25.4, 25.4, 25.4]}}, "HSE06": {"no_result": "By the symmetry of its structure in HSE06, some of the guest's principal stiffnesses should be equal, but they came out 54% apart. So the force constants that HSE06 takes from r²SCAN don't fit that structure, and no values are given."}, "PBEsol": {"no_result": "By the symmetry of its structure in PBEsol, some of the guest's principal stiffnesses should be equal, but they came out 45% apart. So the force constants that PBEsol takes from r²SCAN don't fit that structure, and no values are given."}}, "agreement": "Fewer than two methods gave a result, so there's nothing to compare.", "structure": {"host": {"cell_in_Å": {"r²SCAN": {"a": 4.354}, "HSE06": {"a": 4.344}, "PBEsol": {"a": 4.358}}, "sites_in_r²SCAN": [["Si", "4a", 0.0, 0.0, 0.0], ["C", "4c", 0.25, 0.25, 0.25]], "starting_structure": "a measured one from the Crystallography Open Database"}, "the_guest's_place_in_r²SCAN_as_fractions_of_the_cell": [0.257, 0.257, 0.243], "nearby_atoms_in_r²SCAN_in_Å_from_the_guest_with_x_along_a_and_y_in_the_plane_of_a_and_b": [["Al", 0.0, 0.0, 0.0], ["Si", 1.26, 1.26, -1.26], ["Si", -1.34, -1.34, -1.23], ["Si", 1.23, -1.34, 1.34], ["Si", -1.34, 1.23, 1.34], ["C", -2.25, -0.02, -2.19], ["C", 2.19, -0.02, 2.25], ["C", 2.19, -2.25, 0.02], ["C", -0.02, -2.25, -2.19], ["C", -2.25, 2.19, 0.02], ["C", -0.02, 2.19, 2.25], ["C", 2.23, 2.23, 0.03], ["C", -0.03, 2.23, -2.23], ["C", 2.23, -0.03, -2.23], ["C", -2.28, -2.28, 0.05], ["C", -0.05, -2.28, 2.28], ["C", -2.28, -0.05, 2.28]]}, "notes": {"on all the methods": ["These values are for this defect alone, spread at random, with no clusters or precipitates. The higher concentrations may be far more than the crystal can dissolve.", "A charged defect comes with free carriers or with other defects that balance its charge, and their own scattering is left out, as is any heat that carriers conduct. For a shallow dopant, the free carriers can scatter more than the dopant does.", "The charge's pull on the ions is included only within the supercell. In 16 tests in r²SCAN, carrying it on to 11 Å by Coulomb's law typically raised the added resistivity by about 10% (from −4 to +21%), so it's probably a little low here, unless other charges screen that pull. The rates at the lowest frequencies typically rose by half, and at most nearly threefold, while some others fell. In 56 more tests it moved the lowest resonance by over 10% in about a tenth, and at most by a factor of two.", "Scattering by the defect's spin, or by its hopping between equivalent distortions, is left out.", "Spin–orbit coupling is left out.", "In r²SCAN, the added resistivity at 1e20 per cm³ changes by 6.2% without the finest mesh of wavevectors, by relaxation times.", "The pure crystal's own force constants and scattering rates were calculated once beforehand, in 93 core-hours, which the runs below leave out.", "VASP prints its BRMIX warning once in a charged cell's first, rough run, since that starts from neutral atoms' density. That one is harmless."]}, "run_times": ["r²SCAN relaxation in VASP, 2 runs (64 to 216 atoms): 536 to 1,693 s each on 32 vCPUs (AMD EPYC, Intel Xeon).", "r²SCAN relaxation in VASP (64 atoms): 82 s on 16 vCPUs (AMD EPYC).", "r²SCAN force constants in VASP (64 atoms): 1,256 s on 16 vCPUs (AMD EPYC).", "the change in the force constants, and the supercell's stability, 4 runs: 1 to 3 s each on 4 vCPUs (AMD EPYC).", "r²SCAN force constants in VASP, 6 runs (216 atoms): 1,419 to 2,678 s each on 32 vCPUs (AMD EPYC, Intel Xeon).", "the T-matrix, and the Boltzmann equation in phono3py, 3 runs: 280 to 508 s each on 16 vCPUs (AMD EPYC).", "the scattering's phase shifts, for any resonances, 3 runs: 75 to 118 s each on 16 vCPUs (Intel Xeon).", "HSE06 relaxation in VASP (64 atoms): 399 s on 16 vCPUs (AMD EPYC).", "HSE06 single point, with the orbitals' phases, in VASP (64 atoms): 242 s on 16 vCPUs (AMD EPYC).", "HSE06 force constants in VASP, 2 runs (64 atoms): 1,572 to 1,913 s each on 16 vCPUs (AMD EPYC, Intel Xeon).", "PBEsol relaxation in VASP (64 atoms): 99 s on 16 vCPUs (AMD EPYC).", "PBEsol force constants in VASP (64 atoms): 812 s on 16 vCPUs (AMD EPYC)."]}